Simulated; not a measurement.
{"formula": "LiCoSe2", "space_group": "P-3m1", "property": "band gap", "method": {"name": "HSE06, without phonons or spin–orbit coupling, but for the values that name the coupling", "program": "dft", "known_error": "In our tests on eight compounds of Cr, Fe, Co or Ni without moments, HSE06's gap was always wider than the measured one, by 0.5 to 2.3 eV, about as much as it lay above plain r²SCAN's."}, "notes": ["If this gap lies between the filled and the empty d levels of Co, HSE06 may overstate it, since in pyrite it sets such levels over 1 eV farther apart than GW does (Zhang and Jiang, 2021, Front. Chem. 9, 747972).", "HSE06's band edges were sought on its k-mesh, at points where the ground state's bands lie at or near their edges, and where its own levels pointed to a narrower gap. So a place that symmetry doesn't fix is usually taken from those bands, and is only rough.", "Coordinates of k are in the reciprocal axes of the conventional cell."], "structure": {"cell": {"a": 3.578, "c": 5.986}, "sites": [["Li", "1a", 0, 0, 0], ["Co", "1b", 0, 0, 0.5], ["Se", "2d", "1/3", "2/3", 0.2932]], "relaxed_in": "r²SCAN", "starting_structure": "a calculated one, made by putting other elements into a structure from the Materials Project or the Crystallography Open Database and relaxing it with the learned potential PET-OMat"}, "values": {"band_gap_eV": 1.1, "gap_type": "indirect", "valence_top_at": "near k = (0.08, 0.08, 0)", "conduction_bottom_at": "near k = (0.28, 0.28, 0)", "least_direct_gap_eV": 1.74, "least_direct_gap_at": "near k = (0.22, 0, 0.22)", "band_gap_with_spin_orbit_eV": 1.07}, "ground_state": {"method": "r²SCAN", "program": "dft", "energy_above_hull_meV_per_atom": 17, "band_gap_eV": 0.56, "magnetic_order": "none"}, "notes_on_the_results": {"notes": ["The gap with spin–orbit coupling is HSE06's, less the 0.03 eV that the coupling takes from the gap in r²SCAN on this structure."]}, "run_times": {"this_property": ["HSE06 single point with band energies (4 atoms, 288 k-points, bands at 5 k-points): 19 s on 16 vCPUs (Intel Xeon).", "r²SCAN+SOC single point with band energies (4 atoms, 288 k-points, with a search for the band edges over many further k-points): 23 s on 4 vCPUs (Intel Xeon).", "Together these used 6.6 vCPU-minutes.", "Of these, the runs added for a study of the band edges with spin–orbit coupling (methods run: r²SCAN+SOC) used 92 vCPU-seconds.", "A calculation may also rest on runs that weren't added for it."]}}